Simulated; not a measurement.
{"formula": "Sc2Mg3Ag3", "space_group": "R3m", "property": "electric field gradients and quadrupole couplings", "method": {"name": "r²SCAN", "program": "dft", "known_error": "In our tests on 74 crystals, 83 quadrupole couplings of various elements lay typically 10% from the measured ones, and within 25% four times in five, though small ones can be far off."}, "notes": ["The gradients are for atoms at rest. Vzz is the tensor's principal value of largest size. A coupling is the size of eQVzz/h, for the isotope's tabulated quadrupole moment Q (Stone, IAEA, INDC(NDS)-0833, 2021). A site's number counts its element's sites in the structure's order."], "caution": "Some of these results are doubtful; see the notes after them.", "structure": {"cell": {"a": 4.802, "c": 23.531}, "sites": [["Sc", "3a", 0, 0, 0], ["Sc", "3a", 0, 0, 0.4886], ["Mg", "3a", 0, 0, 0.2401], ["Mg", "3a", 0, 0, 0.6179], ["Mg", "3a", 0, 0, 0.747], ["Ag", "3a", 0, 0, 0.1209], ["Ag", "3a", 0, 0, 0.3631], ["Ag", "3a", 0, 0, 0.8739]], "relaxed_in": "r²SCAN", "starting_structure": "a calculated one from the Alexandria database"}, "values": {"sites": {"Sc1": {"Vzz_1e21_V_per_m2": -0.38, "asymmetry": 0.0, "Vzz_axis": "along c (towards a neighbouring Ag)", "isotope": "45Sc", "quadrupole_coupling_size_MHz": 2.02, "highest_NQR_line_MHz": 0.433}, "Sc2": {"Vzz_1e21_V_per_m2": 0.78, "asymmetry": 0.0, "Vzz_axis": "along c (along its bonds to Ag and Mg)", "isotope": "45Sc", "quadrupole_coupling_size_MHz": 4.17, "highest_NQR_line_MHz": 0.894}, "Mg1": {"Vzz_1e21_V_per_m2": -0.05, "asymmetry": 0.0, "isotope": "25Mg", "quadrupole_coupling_size_MHz": 0.225, "highest_NQR_line_MHz": 0.068}, "Mg2": {"Vzz_1e21_V_per_m2": -0.22, "asymmetry": 0.0, "isotope": "25Mg", "quadrupole_coupling_size_MHz": 1.07, "highest_NQR_line_MHz": 0.322}, "Mg3": {"Vzz_1e21_V_per_m2": -0.01}, "Ag1": {"Vzz_1e21_V_per_m2": 0.89, "asymmetry": 0.0}, "Ag2": {"Vzz_1e21_V_per_m2": -0.54, "asymmetry": 0.0}, "Ag3": {"Vzz_1e21_V_per_m2": 1.05, "asymmetry": 0.0}}}, "ground_state": {"method": "r²SCAN", "program": "dft", "energy_above_hull_meV_per_atom": 3, "magnetic_order": "none"}, "notes_on_the_results": {"notes": ["At Mg1, Mg2, Mg3, Ag1, Ag2 and Ag3, a coarser mesh of k-points may change the gradient by up to a quarter, or by 0.04 × 10²¹ V/m² where it is small.", "At Mg3 the asymmetry comes out as 0.00, and 25Mg's coupling and highest NQR line as 0.036 and 0.011 MHz. Only Vzz is given as a value, and it shows only that the gradient is near zero, since in a metal so small a one may be mostly the k-mesh's noise."]}, "run_times": {"this_property": ["r²SCAN single point with electric field gradients, 2 runs (8 atoms): 14 s (1,323 k-points) and 20 s (2,916 k-points) on 16 vCPUs (AMD EPYC)."]}}